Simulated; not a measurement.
{"formula": "C9H17NO6", "space_group": "P2_1", "property": "spin–orbit splittings at the band edges", "method": {"name": "r²SCAN with spin–orbit coupling", "program": "dft", "known_error": "In our tests on 11 semiconductors with no atom heavier than tellurium, r²SCAN's split-off energies were typically 5% under the measured ones (in Carrier and Wei, arXiv:cond-mat/0403409), while its gaps are usually too narrow, and its spin splittings have had only one test against measurement (Sakano et al., arXiv:1205.3005)."}, "notes": ["The bands, and so the gap, were made self-consistent with spin–orbit coupling, with no atom moved.", "Coordinates of k are in the reciprocal axes of the conventional cell.", "The remaining notes are on the crystal's structure and ground state.", "The gap in r²SCAN+rVV10 is typically 20 to 30% too narrow, by our tests."], "structure": {"cell": {"a": 4.753, "b": 16.596, "c": 6.528, "beta": 100.17}, "sites": [["C", "2a", -0.0043, 0, 0.2724], ["C", "2a", 0.0178, 0.7551, 0.1664], ["C", "2a", 0.0573, 0.1655, 0.8216], ["C", "2a", 0.1327, 0.9499, 0.6321], ["C", "2a", 0.1987, 0.2051, 0.1763], ["C", "2a", 0.2927, 0.1525, 1.0103], ["C", "2a", 0.2481, 0.9758, 0.4371], ["C", "2a", 0.3817, 0.9345, 0.8086], ["C", "2a", 0.4237, 0.2219, 0.3662], ["H", "2a", 0.0079, 0.1789, 0.2217], ["H", "2a", 0.0471, 0.8136, 0.8837], ["H", "2a", 0.0157, 1.0018, 0.6791], ["H", "2a", 0.0774, 0.2933, 0.7284], ["H", "2a", 0.1276, 0.628, 0.1647], ["H", "2a", 0.1218, 0.1506, 0.6741], ["H", "2a", 0.2319, 0.3979, 0.4794], ["H", "2a", 0.3229, 0.0899, 0.0583], ["H", "2a", 0.2465, 0.7671, 0.1961], ["H", "2a", 0.2765, 0.318, 0.0553], ["H", "2a", 0.2168, 0.4747, 1.0115], ["H", "2a", 0.3376, 0.2575, 0.4811], ["H", "2a", 0.38, 0.9093, 0.2231], ["H", "2a", 0.3805, 0.0296, 0.4763], ["H", "2a", 0.4996, 0.1738, 0.9798], ["H", "2a", 0.395, 0.7548, 0.6746], ["H", "2a", 0.4973, 0.6646, 0.5642], ["O", "2a", 0.0276, 0.4576, 0.8978], ["O", "2a", 0.0444, 0.3815, 0.4025], ["O", "2a", 0.1635, 0.5544, 0.6945], ["O", "2a", 0.3943, 0.8706, 0.9129], ["O", "2a", 0.4158, 0.9127, 0.3743], ["O", "2a", 0.4371, 0.491, 0.1621], ["N", "2a", 0.1015, 0.2805, 0.0537]], "relaxed_in": "r²SCAN+rVV10", "starting_structure": "a measured one from the Crystallography Open Database"}, "values": {"r²SCAN_gap_without_the_coupling_eV": 5.19, "r²SCAN_gap_with_the_coupling_eV": 5.19, "valence_top_at": "zone-boundary point k = (0.5, 0, 0)", "conduction_bottom_at": "zone-boundary point k = (0.5, 0, 0)", "valence_spin_splitting_meV": 0, "valence_spin_splitting_coefficient_α_eV_Å": "under 0.05", "conduction_spin_splitting_meV": 0, "conduction_spin_splitting_coefficient_α_eV_Å": "under 0.05"}, "ground_state": {"method": "r²SCAN+rVV10", "program": "dft", "energy_above_hull_meV_per_atom": 132, "magnetic_order": "none"}, "notes_on_the_results": {"notes": ["Without the coupling, neither edge is a threefold level that lies clear of the other bands, so no split-off energy is given.", "Spins at the valence edge: the band's two branches lie within 1 meV of each other. Near the zone-boundary point k = (0.5, 0, 0) they have no splitting that is linear in k, or one with a coefficient under 0.05 eV Å.", "Spins at the conduction edge: the band's two branches lie within 1 meV of each other. Near the zone-boundary point k = (0.5, 0, 0) they have no splitting that is linear in k, or one with a coefficient under 0.05 eV Å.", "The remaining notes are on the crystal's structure and ground state.", "Its volume ends 7% smaller than in the measured structure from which it began. The calculation leaves out thermal and zero-point expansion."]}, "run_times": {"this_property": ["r²SCAN single point, 2 runs (66 atoms): 13 s (20 k-points) and 24 s (80 k-points) on 16 vCPUs (AMD EPYC).", "r²SCAN single point with band energies, 2 runs (66 atoms, 20 k-points): 28 s (bands at 42 k-points) and 38 s (bands at 61 k-points) on 16 vCPUs (AMD EPYC).", "r²SCAN+SOC single point with band energies (66 atoms, 20 k-points, with a search for the band edges over many further k-points): 2.1 min on 16 vCPUs (AMD EPYC).", "Together these used 61 vCPU-minutes."]}}